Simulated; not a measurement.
{"formula": "PbInGaF6", "space_group": "P312", "property": "spin–orbit splittings at the band edges", "method": {"name": "r²SCAN with spin–orbit coupling", "program": "dft", "known_error": "In our tests on 11 semiconductors with no atom heavier than tellurium, r²SCAN's split-off energies were typically 5% under the measured ones (in Carrier and Wei, arXiv:cond-mat/0403409), while its gaps are usually too narrow, and its spin splittings have had only one test against measurement (Sakano et al., arXiv:1205.3005)."}, "notes": ["The bands, and so the gap, were made self-consistent with spin–orbit coupling, with no atom moved.", "Coordinates of k are in the reciprocal axes of the conventional cell.", "The remaining notes are on the crystal's structure and ground state.", "Without spin–orbit coupling, the gap in r²SCAN of a halide of Tl or Pb is typically about 10% too narrow.", "With spin–orbit coupling a gap in r²SCAN is usually too narrow, so it needn't be nearer the real one than the gap without."], "values": {"r²SCAN_gap_without_the_coupling_eV": 3.53, "r²SCAN_gap_with_the_coupling_eV": 3.21, "valence_top_at": "near k = (0.33, 0.33, 0.25)", "conduction_bottom_at": "near k = (0.54, −0.1, 0.44)", "valence_spin_splitting_meV": 1, "conduction_spin_splitting_meV": 75, "conduction_spin_splitting_coefficient_α_eV_Å": 0.45}, "structure": {"cell": {"a": 5.991, "c": 5.311}, "sites": [["Pb", "1a", 0, 0, 0], ["In", "1d", "1/3", "2/3", 0.5], ["Ga", "1e", "2/3", "1/3", 0], ["F", "6l", 0.4, 0.0747, 0.7976]], "relaxed_in": "r²SCAN", "starting_structure": "a calculated one from the Alexandria database"}, "ground_state": {"method": "r²SCAN", "program": "dft", "energy_above_hull_meV_per_atom": 93, "magnetic_order": "none"}, "notes_on_the_results": {"notes": ["Without the coupling, neither edge is a threefold level that lies clear of the other bands, so no split-off energy is given.", "Spins at the valence edge: the band's two branches lie 1.3 meV apart. The edge is a valley away from the k-points at which time reversal makes them meet, so it has no linear coefficient.", "Spins at the conduction edge: the band's two branches lie 75 meV apart. The edge lies 0.133 Å⁻¹ from L, where time reversal makes them meet, and 24 meV lower than the band there. Near L they part by 2αk, with a linear coefficient α of 0.45 eV Å roughly along [0 1 3], 0.22 along [2 1 0], and next to nothing at right angles to both. The edge's offset is partly in a direction with less splitting, and parts the levels only as 0.097 Å⁻¹ would at the largest α. The spins mix Rashba's pattern with a radial one. Their component along any one axis makes up at most 83% of their squared length, with each direction of k weighted by its splitting squared. The points that are equivalent to it, or nearly, have other axes, and over them all the share is 50%. Rashba's pattern makes up 46% of the spins' squared length, with the same weights."]}, "run_times": {"this_property": ["r²SCAN+SOC single point with band energies (9 atoms, 80 k-points, with a search for the band edges over many further k-points): 19 s on 16 vCPUs (Intel Xeon)."]}}